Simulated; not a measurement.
{"formula": "LaCoS3", "space_group": "Pnma", "property": "electric field gradients and quadrupole couplings", "method": {"name": "r²SCAN", "program": "dft", "known_error": "In our tests on 74 crystals, 83 quadrupole couplings of various elements lay typically 10% from the measured ones, and within 25% four times in five, though small ones can be far off."}, "notes": ["The gradients are for atoms at rest. Vzz is the tensor's principal value of largest size. A coupling is the size of eQVzz/h, for the isotope's tabulated quadrupole moment Q (Stone, IAEA, INDC(NDS)-0833, 2021). A site's number counts its element's sites in the structure's order."], "caution": "The crystal's structure or ground state is in some doubt; see the notes after the results.", "structure": {"cell": {"a": 7.717, "b": 3.703, "c": 13.017}, "sites": [["La", "4c", 0.0943, 0.25, 0.17], ["Co", "4c", 0.3383, 0.25, 0.9506], ["S", "4c", 0.1972, 0.25, 0.7939], ["S", "4c", 0.3297, 0.25, 0.5011], ["S", "4c", 0.4941, 0.25, 0.0951]], "relaxed_in": "r²SCAN", "starting_structure": "a calculated one from the Alexandria database"}, "values": {"sites": {"La": {"Vzz_1e21_V_per_m2": -5.0, "asymmetry": 0.55, "isotope": "139La", "quadrupole_coupling_size_MHz": 24.9, "highest_NQR_line_MHz": 5.16}, "Co": {"Vzz_1e21_V_per_m2": -2.73, "asymmetry": 0.73, "Vzz_axis": "at 17° to its shortest bond (to S)", "isotope": "59Co", "quadrupole_coupling_size_MHz": 27.7, "highest_NQR_line_MHz": 5.59}, "S1": {"Vzz_1e21_V_per_m2": 5.06, "asymmetry": 0.74, "isotope": "33S", "quadrupole_coupling_size_MHz": 8.48, "highest_NQR_line_MHz": 4.61}, "S2": {"Vzz_1e21_V_per_m2": -8.63, "asymmetry": 0.18, "isotope": "33S", "quadrupole_coupling_size_MHz": 14.5, "highest_NQR_line_MHz": 7.28}, "S3": {"Vzz_1e21_V_per_m2": -3.32, "asymmetry": 0.56, "isotope": "33S", "quadrupole_coupling_size_MHz": 5.57, "highest_NQR_line_MHz": 2.93}}}, "ground_state": {"method": "r²SCAN", "program": "dft", "energy_above_hull_meV_per_atom": 71, "magnetic_order": "none"}, "notes_on_the_results": {"notes": ["By Löwdin's projections, Co's d orbitals hold 7.73 electrons, and dxy + dx²−y² − (dxz + dyz)/2 − dz² is −0.02, with z along the axis of Vzz. These counts move charge from anions to cations, so they compare only between sites with like neighbours, and to about 0.03 electron. A positive imbalance makes Vzz more positive, but uneven p orbitals, which aren't counted, often outweigh it.", "The remaining notes are on the crystal's structure and ground state.", "In r²SCAN, a gap as narrow as this crystal's is often half the real one, or less."]}, "run_times": {"this_property": ["r²SCAN single point with electric field gradients (20 atoms, 112 k-points): 37 s on 4 vCPUs (AMD EPYC).", "r²SCAN single point (20 atoms, 112 k-points): 46 s on 4 vCPUs (AMD EPYC).", "Together these used 5.5 vCPU-minutes."]}}